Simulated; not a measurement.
{"material": "amorphous SiO₂/largely crystalline HfO₂ with an oxide layer of Cs, at 3.6×10¹⁴ cations/cm²", "family": "thinner and thicker dipole layers between amorphous silica and largely crystalline hafnia", "design": {"dopant": "Cs", "codopant": null, "share": 50, "cations": 4}, "added_cations_1e14_per_cm2": {"Cs": 3.63}, "method": "Learned potentials made this structure. NEP89 quenched the two films, and PET-MAD relaxed them, and then, with every mass set to 25 u, melted the middle of the stack at 5000 K, held it at 3200 K for 4.5 ps, cooled it to 1400 K in 9 ps and then to 100 K, and relaxed it. r²SCAN at 500 eV (PAW, Γ point, dipole correction) then relaxed it for up to 12 steps, towards 0.12 eV/Å. Atoms tagged 0 stayed where the potentials put them, and those tagged 2 moved as one body. The undoped stacks' and crystalline oxides' values were calculated beforehand in the DFT code, with the same PAW files. A threshold shift is the vacuum step of a blank, which is the same stack with a layer of HfO₂, less this stack's. The blank's layer has as many cations as this one. What HSE06 adds to the blank is taken from a blank with eight. No cell was tested for whether bonds still join the silica to the hafnia.", "check_against_measurements": "At this dose the method failed its check. With La, Al and Y, mean shifts from the blank were 0.165 V off, where predicting no shift gives 0.166, though the three came out in the measured order. From the stack with no layer, which wasn't the check's zero, they were 0.05 V off. The measured values were interpolated or scaled from other doses, and the other elements and quantities are unchecked at this one. No measured shift was compared for Cs.", "limits": "There is no silicon channel, gate metal or fixed charge, and the layer was put at the interface by hand. The potentials have no explicit long-range electrostatics. PET-MAD's energies favour large dipoles more than r²SCAN's do, so it probably exaggerates differences between layers. The slab's free faces can set its gap. The melt's height is fixed by an assumed volume for each oxide, which the added thickness mostly repeats.", "note": "This is one small glass. Its step scatters from glass to glass by 0.6 to 1.2 V, depending on the layer, so only the mean of many is a prediction. A state's shares are as the DFT code divides it among the atoms, and another division would give other shares.", "zero_of_the_shifts": "The blank only adds HfO₂ to HfO₂, which should shift nothing, yet its vacuum step lies 0.21 ± 0.05 V from that of the stack with no layer, for an unknown cause. So the zero of these shifts is unsure by about that much, and those from the blank were mostly more negative than the measured ones.", "threshold_shift_of_all_cells_V": {"mean": -1.535, "standard_error": 0.116, "cells": 126, "mean_from_the_stack_with_no_layer": -1.317}, "r2SCAN": {"vacuum_step_hafnia_less_silica_eV": -1.027, "slab_gap_eV": 3.306, "highest_filled_state_shares": {"Si": 0.05, "O": 0.94, "Hf": 0.0, "Cs": 0.01}, "lowest_empty_state_shares": {"Si": 0.03, "O": 0.54, "Hf": 0.23, "Cs": 0.2}, "threshold_shift_V": -1.137, "largest_force_left_eV_per_angstrom": 0.093, "dopants": {"Cs": {"effective_coordination_number": 5.72, "oxygen_bond_angstrom": 3.119, "share_of_its_oxygens_on_Si": 0.59, "share_of_its_oxygens_on_Hf": 0.41}}, "Si_O_Si_bridges": 48, "oxygens_on_one_Si": 1, "O_O_bonds": 0}, "structure_from_the_learned_potentials": {"cell_angstrom": [10.5, 10.5, 28.0], "elements": "Si Si O O Si O Si O O O O O Si O O O Si O O O O Si O O Si O O O O O Si O O O O O O Si O O Si O O O Si O O O O O O Si O Si O O O Si O Si Si O Si Si Si Si Si O Si O Si O O O O Hf O Hf O O Hf O O Hf Hf Hf O Hf Hf O Hf O O O O O O O O Hf Hf O O O Hf Hf O Hf O O O O O Hf O O Hf Hf O O O Hf O O O O O Hf O O O Hf Hf O O O O Hf Hf Hf O O O O Cs O Cs Cs O Cs", "tags": "111011001010100101001111001110011000111011100111001000000111101000000110222122221111121121111222212122212212221121122211112111211122212211212121111111", "positions_angstrom": [[9.474, 6.971, 11.419], [0.469, 4.295, 11.335], [9.47, 7.501, 9.837], [8.092, 8.083, 7.519], [0.184, 2.749, 8.822], [8.12, 7.768, 12.202], [3.524, 4.917, 7.544], [3.116, 3.634, 6.6], [1.642, 9.369, 9.914], [4.098, 6.416, 5.053], [4.444, 3.689, 11.337], [0.769, 2.7, 5.623], [1.246, 9.197, 11.475], [2.774, 8.664, 6.022], [2.64, 6.227, 7.185], [7.687, 1.341, 9.427], [5.498, 5.743, 5.685], [0.199, 4.1, 9.743], [1.29, 6.825, 5.097], [4.812, 10.078, 5.617], [4.08, 8.553, 10.004], [3.385, 4.79, 10.759], [2.078, 4.234, 11.528], [3.497, 0.616, 10.643], [6.309, 0.128, 5.811], [5.06, 5.32, 7.191], [5.352, 8.068, 12.257], [3.661, 6.275, 11.34], [3.362, 4.691, 9.151], [6.863, 2.955, 7.254], [2.055, 2.389, 6.58], [5.288, 2.2, 9.141], [2.632, 8.59, 12.232], [10.346, 6.828, 7.438], [1.585, 2.335, 8.138], [8.13, 5.674, 8.532], [0.753, 0.218, 12.042], [7.388, 0.765, 10.915], [6.34, 1.877, 11.542], [6.619, 6.899, 5.629], [10.256, 1.37, 11.433], [10.364, 1.523, 9.836], [6.556, 7.006, 10.206], [3.594, 10.123, 8.052], [2.75, 7.057, 5.792], [0.108, 5.754, 11.966], [6.567, 4.214, 10.085], [6.901, 9.722, 10.936], [6.418, 1.572, 5.052], [9.166, 7.465, 5.197], [8.743, 0.88, 11.82], [3.431, 10.082, 6.445], [10.021, 4.987, 5.686], [7.791, 7.989, 5.911], [2.642, 0.963, 6.082], [6.151, 4.342, 5.077], [6.517, 0.387, 7.396], [3.919, 7.888, 11.447], [0.057, 8.21, 11.942], [3.228, 9.949, 9.639], [5.631, 2.966, 10.528], [9.66, 3.036, 7.607], [7.386, 5.586, 9.98], [9.029, 7.041, 8.358], [10.364, 6.546, 5.827], [6.956, 3.012, 5.621], [6.589, 1.735, 8.281], [8.534, 3.008, 5.224], [9.867, 3.431, 6.032], [10.458, 2.885, 12.074], [6.75, 8.142, 11.374], [7.341, 9.453, 5.358], [6.02, 7.388, 22.942], [8.412, 9.137, 20.935], [3.212, 0.387, 22.89], [5.589, 3.881, 17.697], [5.691, 2.138, 21.131], [9.829, 0.384, 21.42], [6.019, 0.388, 22.943], [3.163, 9.139, 20.933], [0.357, 7.405, 17.744], [9.557, 2.036, 17.259], [1.804, 7.416, 19.163], [2.898, 2.145, 18.754], [0.381, 3.864, 17.22], [7.164, 9.137, 22.52], [4.313, 5.646, 17.274], [8.232, 2.174, 18.772], [4.578, 7.388, 21.416], [7.06, 7.383, 19.03], [2.936, 9.137, 18.799], [1.847, 3.899, 18.807], [7.059, 0.388, 19.046], [5.691, 5.637, 21.13], [3.162, 2.139, 20.933], [0.77, 0.384, 22.946], [3.162, 5.641, 20.934], [4.329, 9.131, 17.303], [8.46, 3.889, 22.894], [8.227, 5.591, 18.773], [1.915, 5.635, 22.521], [6.019, 3.889, 22.944], [0.44, 9.136, 21.133], [6.778, 9.146, 17.173], [7.165, 5.637, 22.521], [1.915, 2.136, 22.52], [1.566, 5.857, 17.202], [7.164, 2.137, 22.521], [0.77, 3.886, 22.948], [3.21, 3.888, 22.889], [9.562, 5.735, 17.282], [4.343, 7.39, 19.25], [8.412, 2.139, 20.936], [5.601, 7.379, 17.671], [1.508, 9.135, 17.264], [3.212, 7.388, 22.892], [9.828, 7.385, 21.421], [4.579, 3.889, 21.416], [4.339, 0.379, 19.257], [9.526, 3.879, 19.203], [7.022, 3.88, 19.078], [2.901, 5.645, 18.76], [0.44, 5.636, 21.134], [6.77, 5.6, 17.201], [0.509, 3.978, 15.367], [9.556, 7.408, 19.292], [0.439, 2.136, 21.136], [5.596, 0.396, 17.685], [4.32, 2.133, 17.29], [1.81, 0.368, 19.148], [0.772, 7.386, 22.945], [1.916, 9.134, 22.52], [9.828, 3.885, 21.422], [9.541, 9.146, 17.275], [8.461, 7.388, 22.895], [8.461, 0.386, 22.893], [4.326, 3.896, 19.265], [8.174, 9.139, 18.777], [4.579, 0.389, 21.418], [0.374, 0.382, 17.727], [5.69, 9.138, 21.13], [9.566, 0.376, 19.284], [8.412, 5.64, 20.936], [6.771, 2.155, 17.206], [8.472, 4.289, 14.293], [1.557, 1.957, 17.199], [3.159, 1.635, 13.248], [8.615, 9.65, 14.455], [8.449, 5.562, 11.184], [2.312, 5.991, 14.387]]}, "structure_after_r2SCAN": {"cell_angstrom": [10.5, 10.5, 28.0], "elements": "Si Si O O Si O Si O O O O O Si O O O Si O O O O Si O O Si O O O O O Si O O O O O O Si O O Si O O O Si O O O O O O Si O Si O O O Si O Si Si O Si Si Si Si Si O Si O Si O O O O Hf O Hf O O Hf O O Hf Hf Hf O Hf Hf O Hf O O O O O O O O Hf Hf O O O Hf Hf O Hf O O O O O Hf O O Hf Hf O O O Hf O O O O O Hf O O O Hf Hf O O O O Hf Hf Hf O O O O Cs O Cs Cs O Cs", "tags": "111011001010100101001111001110011000111011100111001000000111101000000110222122221111121121111222212122212212221121122211112111211122212211212121111111", "positions_angstrom": [[9.503, 6.961, 11.402], [0.506, 4.295, 11.32], [9.484, 7.505, 9.827], [8.092, 8.083, 7.519], [0.187, 2.751, 8.818], [8.143, 7.741, 12.192], [3.524, 4.917, 7.544], [3.116, 3.634, 6.6], [1.664, 9.372, 9.901], [4.098, 6.416, 5.053], [4.488, 3.692, 11.346], [0.769, 2.7, 5.623], [1.271, 9.193, 11.459], [2.774, 8.664, 6.022], [2.64, 6.227, 7.185], [7.698, 1.334, 9.413], [5.498, 5.743, 5.685], [0.216, 4.102, 9.732], [1.29, 6.825, 5.097], [4.812, 10.078, 5.617], [4.103, 8.543, 9.969], [3.423, 4.774, 10.74], [2.113, 4.225, 11.496], [3.538, 0.59, 10.645], [6.309, 0.128, 5.811], [5.06, 5.32, 7.191], [5.369, 8.071, 12.239], [3.71, 6.267, 11.289], [3.377, 4.662, 9.139], [6.863, 2.955, 7.254], [2.055, 2.389, 6.58], [5.293, 2.2, 9.143], [2.657, 8.571, 12.198], [10.346, 6.828, 7.438], [1.585, 2.335, 8.138], [8.13, 5.674, 8.532], [0.785, 0.218, 12.027], [7.413, 0.746, 10.898], [6.352, 1.84, 11.538], [6.619, 6.899, 5.629], [10.286, 1.371, 11.415], [10.375, 1.515, 9.818], [6.57, 6.978, 10.217], [3.594, 10.123, 8.052], [2.75, 7.057, 5.792], [0.15, 5.759, 11.939], [6.612, 4.182, 10.097], [6.94, 9.7, 10.922], [6.418, 1.572, 5.052], [9.166, 7.465, 5.197], [8.772, 0.882, 11.793], [3.431, 10.082, 6.445], [10.021, 4.987, 5.686], [7.791, 7.989, 5.911], [2.642, 0.963, 6.082], [6.151, 4.342, 5.077], [6.517, 0.387, 7.396], [3.949, 7.884, 11.411], [0.071, 8.219, 11.918], [3.246, 9.939, 9.633], [5.66, 2.947, 10.534], [9.66, 3.036, 7.607], [7.408, 5.566, 9.986], [9.029, 7.041, 8.358], [10.364, 6.546, 5.827], [6.956, 3.012, 5.621], [6.589, 1.735, 8.281], [8.534, 3.008, 5.224], [9.867, 3.431, 6.032], [10.491, 2.884, 12.047], [6.778, 8.124, 11.37], [7.341, 9.453, 5.358], [6.426, 7.404, 22.621], [8.819, 9.153, 20.614], [3.619, 0.403, 22.568], [6.003, 3.898, 17.393], [6.097, 2.154, 20.81], [10.236, 0.4, 21.099], [6.426, 0.404, 22.621], [3.569, 9.154, 20.611], [0.764, 7.418, 17.442], [9.97, 2.039, 16.95], [2.21, 7.432, 18.844], [3.319, 2.15, 18.439], [0.795, 3.858, 16.94], [7.57, 9.153, 22.198], [4.718, 5.653, 16.959], [8.639, 2.187, 18.451], [4.984, 7.404, 21.094], [7.459, 7.402, 18.716], [3.348, 9.149, 18.475], [2.264, 3.892, 18.515], [7.463, 0.41, 18.735], [6.097, 5.653, 20.809], [3.568, 2.154, 20.612], [1.177, 0.4, 22.624], [3.568, 5.657, 20.612], [4.745, 9.154, 16.987], [8.867, 3.904, 22.573], [8.632, 5.617, 18.448], [2.322, 5.65, 22.199], [6.426, 3.904, 22.623], [0.847, 9.152, 20.811], [7.194, 9.166, 16.867], [7.571, 5.653, 22.199], [2.322, 2.151, 22.199], [1.951, 5.832, 16.932], [7.571, 2.152, 22.199], [1.176, 3.901, 22.627], [3.617, 3.903, 22.567], [9.949, 5.77, 16.95], [4.745, 7.403, 18.924], [8.818, 2.154, 20.615], [6.009, 7.396, 17.362], [1.932, 9.145, 16.939], [3.618, 7.404, 22.57], [10.234, 7.401, 21.099], [4.985, 3.904, 21.095], [4.743, 0.398, 18.933], [9.937, 3.902, 18.862], [7.432, 3.9, 18.761], [3.312, 5.651, 18.453], [0.846, 5.651, 20.812], [7.18, 5.622, 16.885], [0.884, 3.951, 15.08], [9.957, 7.419, 18.972], [0.846, 2.152, 20.814], [6.013, 0.417, 17.378], [4.743, 2.152, 16.972], [2.216, 0.377, 18.832], [1.178, 7.401, 22.624], [2.323, 9.15, 22.198], [10.234, 3.901, 21.1], [9.961, 9.153, 16.979], [8.867, 7.404, 22.574], [8.868, 0.402, 22.572], [4.737, 3.907, 18.947], [8.581, 9.157, 18.467], [4.986, 0.405, 21.096], [0.793, 0.389, 17.422], [6.097, 9.154, 20.808], [9.97, 0.39, 18.963], [8.818, 5.655, 20.614], [7.197, 2.176, 16.886], [8.713, 4.316, 14.244], [1.981, 1.965, 16.886], [3.241, 1.556, 13.293], [8.893, 9.657, 14.314], [8.491, 5.547, 11.17], [2.72, 5.898, 14.228]]}, "run_times": ["melt and quench of 2 cells with the learned potential PET-MAD, 64 runs (150 atoms): 2,106 to 4,467 s each on 4 vCPUs (AMD EPYC, Intel Xeon).", "r²SCAN relaxation, 127 runs (150 atoms): 109 to 1,030 s each on 16 vCPUs (AMD EPYC, Intel Xeon).", "HSE06 single point, 4 runs (150 atoms): 405 to 669 s each on 16 vCPUs (AMD EPYC, Intel Xeon)."]}